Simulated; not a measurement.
{"formula": "LaNi3Pd2", "space_group": "P6/mmm", "property": "magnetic moments under pressure", "method": {"name": "r²SCAN, from cells of slightly less and more volume with the shape and atoms relaxed, at 0 K", "program": "dft", "known_error": "In our tests of r²SCAN on three strongly magnetic metals, the net moment's fall with pressure was within 12% of the measured one in two of them, but three times too small in YFe₂, and in 29 crystals whose d ln m/d ln V was 1 or more, another meta-GGA found no magnetic order in half, and typically differed by a factor of two in the rest."}, "notes": ["The remaining notes are on the crystal's structure and ground state.", "r²SCAN can give a metal moments that are too large, or that the real one lacks, and can choose the wrong order."], "structure": {"cell": {"a": 5.121, "c": 4.218}, "sites": [["La", "1a", 0, 0, 0], ["Ni", "3g", 0.5, 0, 0.5], ["Pd", "2c", "1/3", "2/3", 0]], "relaxed_in": "r²SCAN", "starting_structure": "a calculated one from the Open Quantum Materials Database"}, "values": {"log_moment_slope_with_log_volume": 1.55, "hydrostatic_bulk_modulus_GPa": 137}, "ground_state": {"method": "r²SCAN", "program": "dft", "energy_above_hull_meV_per_atom": 87, "magnetic_order": "ferromagnetic"}, "notes_on_the_results": {"notes": ["With 2% less and more volume (steps of 0.02 in ln V), and the shape and atoms relaxed, in the same magnetic order, the pressure changes by +2.88 and −2.60 GPa, which is a bulk modulus of 137 GPa. Each 1% of volume changes a by 0.33% and c by 0.33%.", "The integral of the spin density's size, which is 0.43 μB per atom, changes by −2.99% when squeezed and by +3.20% when stretched, so d ln m/d ln V is 1.55. The net moment changes by −0.043 and +0.044 μB per formula unit."]}, "run_times": {"this_property": ["r²SCAN relaxation in a fixed cell, 5 runs (6 atoms, 1,200 k-points, spin-polarised, 1 step): 11 to 21 s each on 16 vCPUs, summing to 84 s."]}}